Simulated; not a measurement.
{"formula": "AgMn5Br12", "space_group": "C2/m", "property": "magnetic ground state among collinear orders", "method": {"name": "r²SCAN+U+rVV10 (U = 1.7 eV on Mn)", "program": "dft", "known_error": "On oxides and halides with a U in our tests, it told rightly whether a magnet has a net moment or is an antiferromagnet in 158 of 184, missed measured ordered moments by 0.3 μB on average, and gave an order to 10 of 11 that really have none. Its competing phases and elements may have used any of our builds. Put on one zero, their energies agreed within 0.13 meV per atom in nine of ten, but about one magnetic run in fifty ended in another state."}, "notes": ["The moments are spins alone, and a site's is that within a sphere whose radius is about 0.4 of its atom's shortest bond.", "A label such as Mn1 counts that element's sites, in the structure's order.", "In our tests on five chlorides and bromides, the gap in r²SCAN with a U was up to 1.5 eV too narrow."], "caution": "Some of these results are doubtful; see the notes after them.", "structure": {"cell": {"a": 6.637, "b": 11.681, "c": 12.641, "beta": 81.07}, "sites": [["Ag", "2a", 0, 0, 0], ["Mn", "2d", 0, 0.5, 0.5], ["Mn", "4g", 0, 0.3277, 0], ["Mn", "4h", 0, 0.167, 0.5], ["Br", "4i", 0.1302, 0, 0.6213], ["Br", "4i", 0.2912, 0, 0.118], ["Br", "8j", 0.1304, 0.3336, 0.6214], ["Br", "8j", 0.2171, 0.1726, 0.8745]], "relaxed_in": "r²SCAN+U+rVV10 (U = 1.7 eV on Mn)", "starting_structure": "a calculated one from the Alexandria database"}, "values": {"magnetic_order": "antiferromagnetic", "kind_of_order_is_decided_in_this_method": true, "net_moment_μB_per_formula_unit": 0.0, "site_moments_μB": {"Ag": [0.28, -0.28], "Mn1": [4.55, -4.55], "Mn2": [4.51, -4.51], "Mn3": [4.55, -4.55], "Br1": [0.06, -0.06], "Br2": [0.17, -0.17], "Br4": [0.05, -0.05]}, "list_of_orders": [{"order": "the ground state's order (spins opposed in all of the Mn2–Mn2 pairs at 3.79 Å, none of the Mn1–Mn3 pairs at 3.85 Å, all at 3.89 Å and all of the Mn2–Mn3 pairs at 6.60 Å)", "energy_meV_per_magnetic_atom": -2.0}, {"order": "spins opposed in all of the Mn2–Mn2 pairs at 3.79 Å, none of the Mn1–Mn3 pairs at 3.85 Å, all at 3.89 Å and half of the Mn2–Mn3 pairs at 6.60 Å", "energy_meV_per_magnetic_atom": -1.0}, {"order": "spins opposed in all of the Mn2–Mn2 pairs at 3.79 Å, all of the Mn1–Mn3 pairs at 3.85 Å, none at 3.89 Å and all of the Mn2–Mn3 pairs at 6.60 Å", "energy_meV_per_magnetic_atom": -0.2}, {"order": "parallel spins on Mn1, Mn2 and Mn3 with Ag opposed", "energy_meV_per_magnetic_atom": 0}]}, "ground_state": {"method": "r²SCAN+U+rVV10", "program": "dft", "energy_above_hull_meV_per_atom": 11}, "notes_on_the_results": {"notes": ["By their coarse meshes of k-points, the list's energies can be several meV off.", "The crystal's relaxation moved far from the starting structure.", "Spins are opposed in all of the Mn2–Mn2 pairs at 3.78 Å and in all of the Mn3–Mn3 pairs at 3.84 Å. The spins form (010) layers 2.0 Å apart, three up and three down.", "This is the lowest state found from 52 collinear starts. The list's distances and energies, per Mn, are from rougher runs with fewer k-points, on the structure relaxed from parallel spins. With the two compared states relaxed and with the full k-points, this state lies 2.3 meV per Mn below the state whose large Mn spins are parallel. The list leaves out further states, from −0.1 up.", "The electrons with a U may settle in several states, and this is the lowest that a search found in this cell."]}}